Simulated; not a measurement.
{"formula": "LaB2O4Br", "space_group": "P-1", "property": "relaxed structure and formation energy", "method": {"name": "r²SCAN", "program": "dft", "known_error": "On oxides and halides in our tests, it missed measured formation enthalpies by 0.07 eV per atom and volumes by 1% on average. Its competing phases and elements may have used any of our builds. Put on one zero, their energies agreed within 0.13 meV per atom in nine of ten, but about one magnetic run in fifty ended in another state."}, "notes": ["A learned potential took the relaxation's first steps, and DFT finished it. No distortion of lower symmetry was looked for, except any that an order of spins or orbitals brings, so the crystal may be unstable against one.", "The hull is built from a list of measured and predicted phases of these elements, in the same method. Most of those were relaxed by a learned potential and then loosely by DFT, which in a few left the potential's cell as it was.", "A label such as B1 counts that element's sites, in the structure's order.", "Our list of phases has no other structure of this formula, so none was compared.", "The gap in r²SCAN is typically 20 to 30% too narrow, by our tests."], "structure": {"cell": {"a": 4.245, "b": 6.662, "c": 8.508, "alpha": 81.87, "beta": 89.4, "gamma": 72.08}, "sites": [["La", "2i", 0.2149, 0.0326, 0.2135], ["B", "2i", 0.1647, 0.3511, 0.8597], ["B", "2i", 0.4389, 0.4371, 0.1838], ["O", "2i", 0.1012, 0.4645, 0.1683], ["O", "2i", 0.1608, 0.1552, 0.9217], ["O", "2i", 0.3646, 0.7629, 0.7997], ["O", "2i", 0.4754, 0.3766, 0.8295], ["Br", "2i", 0.1438, 0.2143, 0.5429]], "relaxed_in": "r²SCAN", "before_relaxation": {"source": "a calculated one from the Open Quantum Materials Database", "space_group": "P-1", "cell": {"a": 4.241, "b": 6.636, "c": 8.239, "alpha": 82.19, "beta": 89.32, "gamma": 71.94}, "sites": [["La", "2i", 0.2164, 0.0324, 0.2162], ["B", "2i", 0.1661, 0.3504, 0.8531], ["B", "2i", 0.4385, 0.4363, 0.1904], ["O", "2i", 0.1, 0.4631, 0.1734], ["O", "2i", 0.1624, 0.1538, 0.9208], ["O", "2i", 0.362, 0.7647, 0.7938], ["O", "2i", 0.4789, 0.3749, 0.8213], ["Br", "2i", 0.1396, 0.2196, 0.5403]]}}, "values": {"formation_energy_eV_per_atom": -2.877, "energy_above_hull_meV_per_atom": 0, "cohesive_energy_eV_per_atom": 6.5, "band_gap_eV": 3.96, "gap_is_direct": true, "least_direct_gap_eV": 3.96, "density_g_per_cm3": 4.46, "volume_Å3_per_atom": 14.15, "magnetic_order": "none", "dimensions_of_bonding": 3, "is_polar": false, "nearest_neighbours_Å": {"B–O": 1.33, "La–O": 2.41, "B–Br": 2.98}, "neighbours": {"La": "7 O at 2.41 to 2.87 Å and 3 Br (1 at 3.14, 1 at 3.18 and 1 at 3.29 Å)", "B1": "3 O (1 at 1.34, 1 at 1.38 and 1 at 1.40 Å) and 1 Br at 2.98 Å", "B2": "3 O (1 at 1.33 and 2 at 1.39 Å)", "O1 and O4": "2 B at 1.38 to 1.40 Å (128 to 130° apart) and 1 La at 2.71 to 2.74 Å", "O2": "1 B at 1.34 Å and 3 La (1 at 2.49, 1 at 2.67 and 1 at 2.87 Å)", "O3": "1 B at 1.33 Å and 2 La at 2.41 and 2.55 Å", "Br": "1 B at 2.98 Å and 3 La (1 at 3.14, 1 at 3.18 and 1 at 3.29 Å)"}, "shortest_distances_of_other_pairs_Å": {"La–B": 3.1}, "lowest_mixture_of_other_formulas": [{"formula": "La4B14O27", "space_group": "C2/c", "share_of_atoms": 0.804, "formation_energy_eV_per_atom": -2.945, "structure_is_from": "the Materials Project"}, {"formula": "LaBr3", "space_group": "P6_3/m", "share_of_atoms": 0.143, "formation_energy_eV_per_atom": -2.303, "structure_is_from": "the Materials Project"}, {"formula": "LaOBr", "space_group": "P4/nmm", "share_of_atoms": 0.054, "formation_energy_eV_per_atom": -3.295, "structure_is_from": "the Materials Project"}], "energy_above_that_mixture_meV_per_atom": -5}, "notes_on_the_results": {"notes": ["Through its 7 O and 3 Br, La shares faces with 2 La and 1 B, edges with 4 La and 2 B, and corners with 5 B. Through its 3 O and 1 Br, B1 shares a face with 1 La, an edge with 1 La, and corners with 3 La and 2 B (B–O–B 128 to 130°). Through its 3 O, B2 shares an edge with 1 La, and corners with 2 La and 2 B (B–O–B 128 to 130°).", "The formation energy is relative to double hcp La, α-rhombohedral B, O₂ molecules and solid Br₂.", "The relaxed crystal is itself among the listed phases, one from OQMD.", "No moments survive from a start with parallel spins.", "The band gap is direct, at Γ. The valence bands are as high at a point near k = (0.15, 0.08, 0.12), to within 0.01 eV. Here k is in the reciprocal axes of the conventional cell."]}, "run_times": {"relaxation_and_ground_state": ["The learned potential PET-MAD, first guess at the structure, which DFT may not use (16 atoms): 13 s on 4 vCPUs (AMD EPYC).", "r²SCAN single point, 2 runs (16 atoms): 8 s (180 k-points) and 14 s (48 k-points, spin-polarised) on 16 vCPUs.", "r²SCAN relaxation (16 atoms, 48 k-points, 5 steps): 15 s on 16 vCPUs (Intel Xeon).", "r²SCAN single point with band energies, 2 runs (16 atoms, 48 k-points): 8 s (bands at 31 k-points) and 9 s (bands at 152 k-points) on 16 vCPUs (Intel Xeon).", "Together these used 15 vCPU-minutes."]}}